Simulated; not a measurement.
{"property": "migration barrier of a dopant or an impurity", "host": "GaSb", "host_structure": "zinc-blende", "guest": "H", "defect": "interstitial H", "charge": 1, "unpaired_electrons": 0, "choice_of_charge": "A rough first look in r²SCAN tried the charges +1 and −1. This one was taken as the lowest of those over part of the gap. It needn't be the stable one at a given Fermi level.", "definition": "The highest point of the lowest path that was found on which the guest can travel without end in at least one direction, counted from the defect's lowest form (a form is a relaxed local minimum), at a fixed charge and spin. As for diffusion in equilibrium, the path needn't pass through that form, though a guest that starts there has to get out of it first. The guest may take a host atom's site while that atom stays beside it (within 3.3 Å for the lowest form, unless the path has a lower one, and about 4.7 Å on the way, or 0.3 Å more in the larger cell). It leaves out the energy to form the defect, and any trapping at others.", "method": "Plane-wave PAW DFT in our DFT code, on the host's r²SCAN lattice, with the supercell fixed and all atoms free. Forms were relaxed from many starts and joined by climbing-image elastic bands, in r²SCAN at 420 eV, in 64 sites with 2×2×2 k-points. The search then went on from its low forms and hops in 128 sites with one mean-value k-point. In all it took 50 relaxations and 23 bands in r²SCAN. r²SCAN's barrier is from single points on the deciding structures, at 520 eV with 2×2×2 k-points. HSE06's adds to each of those the change from r²SCAN to HSE06 in the 64-site cell, where both relaxed the forms and the bands. HSE06 had no search of its own. The barrier has no spin polarisation. Single points at 420 eV, with the searches' k-points, then tested the lowest form and the highest saddle against r²SCAN's triplet and, if that lay under 2.5 eV above, against a start with opposite spins. Warnings about magnetism can come from those. A charged cell has a uniform background, and no correction, which would nearly cancel in a barrier. There is no zero-point, thermal, spin–orbit or added dispersion term.", "known_errors": "Against measured barriers of interstitials, r²SCAN missed 13 in covalent semiconductors, mostly silicon, by 0.11 eV on average (at worst 0.75 too low); 5 of H, Li and He in TiO₂, SnO₂ and In₂O₃ by 0.42 eV on average (at worst 1.15 too low); and 10 loosely measured ones, most in nitrides, by 0.43 eV on average (at worst 1.15 too low). HSE06 did about as well. None was of a halogen or in HfO₂, ZrO₂ or Al₂O₃, and a measured barrier can include trapping or be along a harder direction. The search can miss a lower form or path. A second one, with other random starts and twice the effort, moved 3 of 97 barriers by over 0.1 eV. VASP, on the same structures, came within 0.02 eV of 18 r²SCAN barriers of closed-shell defects in hosts with a gap, on average, and 0.11 at worst.", "migration_barrier_eV": {"r2SCAN": 0.55, "HSE06": 0.57}, "r2SCAN_barrier_is_for_travel": "in all three dimensions", "directions": {"about": "These are r²SCAN's as relaxed, and those by extent count from form A. Directions and planes are in the conventional cell, and stand for their equivalents, which together may span more dimensions than one path does. All but the lowest had a lighter search, and so are upper bounds.", "r2SCAN_barriers_by_extent_of_travel_eV": {"in all three dimensions": 0.51}}, "path": {"about": "Structures and energies here are r²SCAN's as relaxed, before the final single points, and energies count from form A. A letter stands for all of a form's copies by symmetry, and a hop may be taken either way. Up to five of the lowest forms are listed, with those on the path. Other atoms than those named may lie well off their sites.", "forms": {"A": {"r2SCAN_energy_eV": 0.0, "is": "H between the sites. Nearest to the guest are 1 Sb at 1.77 Å and 1 Ga at 1.78 Å."}, "B": {"r2SCAN_energy_eV": 0.56, "is": "H between the sites. Nearest to the guest are 1 Sb at 1.71 Å."}, "C": {"r2SCAN_energy_eV": 0.73, "is": "H between the sites. Nearest to the guest are 1 Ga at 1.61 Å."}}, "hops": [{"hop": 1, "between": ["A", "A"], "largest_moves": "H by 2.3 Å", "r2SCAN_energies_along_it_eV": [0.0, 0.04, 0.23, 0.51, 0.28, 0.04, 0.0], "is_the_highest": true}, {"hop": 2, "between": ["A", "A"], "largest_moves": "H by 2.2 Å", "r2SCAN_energies_along_it_eV": [0.0, 0.04, 0.23, 0.5, 0.21, -0.03, -0.05]}], "a_sequence_of_hops_that_repeats": [1, 2], "at_the_highest_saddle": "Nearest to the guest are 1 Sb at 1.75 Å."}, "r2SCAN_as_relaxed_by_sites_in_the_supercell_eV": {"64": 0.55, "128": 0.51, "64, for the larger cell's form and saddle": 0.55}, "structures": {"about": "The cells are the host's r²SCAN ones. The atoms are those within 4.5 Å of the guest, in Å from it, as r²SCAN relaxed them. The saddle needn't lie beside the lowest form.", "space_group": "F-43m (216)", "conventional_cell_ang": [[6.132, 0.0, 0.0], [0.0, 6.132, 0.0], [0.0, 0.0, 6.132]], "supercell_ang": [[0.0, 12.265, 12.265], [12.265, 0.0, 12.265], [12.265, 12.265, 0.0]], "lowest_form": ["H 0.00 0.00 0.00", "Sb 0.95 1.04 -1.08", "Ga -1.08 -1.02 0.98", "Sb 0.75 -2.34 2.30", "Sb -2.41 0.82 2.29", "Ga 2.33 2.41 0.75", "Sb -2.40 -2.33 -0.86", "Ga 2.33 -0.78 -2.45", "Ga -0.89 2.40 -2.44", "Ga 2.25 -0.73 3.79", "Sb 3.79 0.78 2.24", "Ga 2.25 -3.83 0.69", "Sb 3.79 -2.28 -0.82"], "highest_saddle": ["H 0.00 0.00 0.00", "Sb 1.75 0.00 0.00", "Ga 0.02 1.63 -1.63", "Ga 0.02 -1.63 1.63", "Sb -1.48 0.00 -3.08", "Sb -1.48 -3.08 0.00", "Sb -1.48 3.08 0.01", "Sb -1.48 0.01 3.08", "Ga -3.01 -1.52 -1.52", "Ga -3.01 1.53 1.53", "Ga 3.14 -1.65 -1.65", "Ga 3.14 1.65 1.65"]}, "warnings_in_any_run_including_those_set_aside": {"cutoff_below_recommended": "The cutoff of 420 eV is below the recommended 500 eV.", "lost_moment": "An atom or the cell lost its initial magnetic moment.", "neb_end_point": "The last end point has a residual force of 0.138 eV/Å, so the barrier from this end point is underestimated."}, "run_times": ["a first look at one charge, with several r²SCAN relaxations side by side, in our DFT code (65 atoms): 880 s on 16 vCPUs (AMD EPYC).", "a stretch of the search, which is many r²SCAN relaxations and elastic bands, in our DFT code, 3 runs (65 to 129 atoms): 2,584 to 6,191 s each on 16 vCPUs (AMD EPYC).", "r²SCAN single point, in our DFT code, 2 runs (65 atoms): 88 to 93 s each on 16 vCPUs (AMD EPYC).", "r²SCAN single point, at the higher cutoff and on the finer mesh, in our DFT code, 4 runs (129 atoms): 199 to 268 s each on 16 vCPUs (AMD EPYC).", "relaxations in r²SCAN and then in HSE06, in our DFT code (65 atoms): 404 s on 16 vCPUs (AMD EPYC).", "elastic bands in r²SCAN and then in HSE06, with their ends' relaxations, in our DFT code, 3 runs (65 atoms): 819 to 842 s each on 32 vCPUs (AMD EPYC).", "HSE06 single point, in our DFT code (65 atoms): 328 s on 16 vCPUs (AMD EPYC).", "r²SCAN single points that test a closed shell against spin-polarised states, in our DFT code (129 atoms): 529 s on 16 vCPUs (AMD EPYC).", "r²SCAN and HSE06 single points that test a closed shell against spin-polarised states, in our DFT code, 2 runs (65 atoms): 2,185 to 2,201 s each on 16 vCPUs (AMD EPYC)."]}